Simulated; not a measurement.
{"formula": "NaTi2(AsO4)3", "space_group": "R-3c", "property": "electric field gradients and quadrupole couplings", "method": {"name": "r²SCAN", "program": "dft", "known_error": "In our tests on 74 crystals, 83 quadrupole couplings of various elements lay typically 10% from the measured ones, and within 25% four times in five, though small ones can be far off."}, "notes": ["The gradients are for atoms at rest. Vzz is the tensor's principal value of largest size. A coupling is the size of eQVzz/h, for the isotope's tabulated quadrupole moment Q (Stone, IAEA, INDC(NDS)-0833, 2021). A site's number counts its element's sites in the structure's order.", "The remaining notes are on the crystal's structure and ground state.", "In a wide-gap oxide of Ti, V, Nb, Ta, Mo or W, the gap in r²SCAN is typically 0 to 15% below the measured edge of absorption, by our tests."], "structure": {"cell": {"a": 8.889, "c": 22.172}, "sites": [["Na", "6b", 0, 0, 0], ["Ti", "12c", 0, 0, 0.1422], ["As", "18e", 0.2872, 0, 0.25], ["O", "36f", 0.0191, 0.1899, 0.1879], ["O", "36f", 0.0274, 0.1826, 0.9156]], "relaxed_in": "r²SCAN", "starting_structure": "a calculated one from the Materials Project"}, "values": {"sites": {"Na": {"Vzz_1e21_V_per_m2": -1.1, "asymmetry": 0.0, "isotope": "23Na", "quadrupole_coupling_size_MHz": 2.76, "highest_NQR_line_MHz": 1.38}, "Ti": {"Vzz_1e21_V_per_m2": 0.06, "asymmetry": 0.0, "isotope": "49Ti", "quadrupole_coupling_size_MHz": 0.359, "highest_NQR_line_MHz": 0.077}, "As": {"Vzz_1e21_V_per_m2": 3.25, "asymmetry": 0.42, "Vzz_axis": "along c", "isotope": "75As", "quadrupole_coupling_size_MHz": 24.4, "highest_NQR_line_MHz": 12.6}, "O1": {"Vzz_1e21_V_per_m2": 13.0, "asymmetry": 0.05, "isotope": "17O", "quadrupole_coupling_size_MHz": 8.05, "highest_NQR_line_MHz": 2.42}, "O2": {"Vzz_1e21_V_per_m2": 13.4, "asymmetry": 0.23, "isotope": "17O", "quadrupole_coupling_size_MHz": 8.29, "highest_NQR_line_MHz": 2.46}}}, "ground_state": {"method": "r²SCAN", "program": "dft", "energy_above_hull_meV_per_atom": 0, "magnetic_order": "none"}, "notes_on_the_results": {"notes": ["By Löwdin's projections, As's p orbital along the axis of Vzz holds 0.64 electrons, and the two across it 0.65 each on average. These counts move charge from anions to cations, so they compare only between sites with like neighbours, and to about 0.03 electron. In our tests an imbalance of under 0.2 electron followed the gradient poorly."]}, "run_times": {"this_property": ["r²SCAN single point with electric field gradients (36 atoms, 108 k-points): 11 s on 16 vCPUs (AMD EPYC).", "r²SCAN single point (36 atoms, 108 k-points): 18 s on 16 vCPUs (AMD EPYC).", "Together these used 7.7 vCPU-minutes."]}}